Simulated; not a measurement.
{"formula": "TbIrIn", "space_group": "P-62m", "property": "optical response and colour of a metal", "method": {"name": "r²SCAN", "program": "our DFT code", "known_error": "In our tests on 21 metals, its reflectance near 633 nm missed the measured one by 4 percentage points in the median, but by 19 to 28 in copper, TiN and AuAl₂, and in an earlier test by 38 in VN."}, "notes": ["The spectrum is that of independent particles, without local fields or spin–orbit coupling. The free electrons' damping isn't calculated, but taken as 0.1 eV. The transitions between bands are smeared by 0.1 eV, and their lifetimes, which would smooth peaks and dips, are left out.", "A reflectance is a flat surface's at normal incidence, and the colour is that of its mirror reflection in daylight. They and ε are means over polarisations. The film is free-standing and has that mean ε, and the sunlight is AM1.5G. The sphere is far smaller than the wavelength, and a value for a range is a mean over photon energy. The dip is the lowest clear local minimum from 390 to 750 nm, and its place is only rough.", "The 4f electrons of Tb are held in the core, so every transition from or to them is missing.", "The lowest plasmon is taken as the first energy at which ε₁ rises through zero with an ε₂ under 2, or under 5 if that zero is sharp. The strongest peak of energy loss can lie far higher. Over 8 eV ε₁ often grazes zero, so the plasmon can be many eV wide, and another zero could have counted. Its energy hasn't been tested against measurement.", "The remaining notes are on the crystal's structure and ground state.", "Tb is calculated as trivalent, with its 4f electrons held in the core, so their moment and levels are left out. Its PAW file is pslibrary's, regenerated with an added f projector that was set by agreement with VASP.", "The ground state's values with spin–orbit coupling are our DFT code's without it, plus the changes that VASP finds in r²SCAN, since our DFT code can't add it with our PAW files that hold 4f electrons in the core."], "values": {"unscreened_plasma_energy_of_free_electrons_eV": 3.25, "least_unscreened_plasma_energy_over_polarisations_eV": 2.65, "polarisation_of_plasmon_and_onset": "along c", "lowest_plasmon_eV": 13.87, "interband_onset_eV": null, "reflectance_percent": {"450 nm": 52, "550 nm": 46, "633 nm": 49, "650 nm": 52}, "permittivity_at_633_nm": {"ε1": -0.75, "ε2": 14}, "dip_in_reflectance": {"wavelength_nm": 540, "reflectance_percent": 46}, "interband_ε2": {"0.5 eV": 71, "0.75 eV": 68, "1 eV": 37, "1.25 eV": 27, "1.5 eV": 24, "2 eV": 14, "3 eV": 18, "5 eV": 8.6}, "plasmonic_quality_−ε1/ε2_at_633_nm": 0.05, "colour_CIELAB": {"L*": 74, "a*": 4, "b*": -4, "C*": 6}, "sunlight_absorbed_by_an_opaque_piece_percent": 42, "daylight_through_a_10_nm_film_percent": 29, "width_of_hyperbolic_range_eV": 0.0, "absorption_of_a_small_sphere_in_water_um2_per_um3": {"400 to 700 nm": 15, "700 to 1350 nm": 5.5}, "mean_interband_ε2_from_800_to_2500_nm": 44}, "structure": {"cell": {"a": 7.461, "c": 3.969}, "sites": [["Tb", "3f", 0.4071, 0, 0], ["Ir", "1a", 0, 0, 0], ["Ir", "2d", "1/3", "2/3", 0.5], ["In", "3g", 0.7448, 0, 0.5]], "relaxed_in": "r²SCAN", "starting_structure": "a calculated one from the Materials Project"}, "ground_state": {"method": "r²SCAN", "program": "our DFT code", "energy_above_hull_meV_per_atom": 0, "magnetic_order_without_4f_moments": "none"}, "notes_on_the_results": {"notes": ["The free electrons' plasma energy is 3.25 eV (2.6 across c and 4.2 along c). The plasmon is given for light polarised along c, where the crystal conducts best. That polarisation's ε₁ first rises through zero at 1.22 eV, but with an ε₂ of 17 that is too damped to count as a plasmon. The lowest zero that is sharp, or has little loss, is the plasmon at 13.87 eV.", "Up to 8 eV, the mean ε₂ of the transitions between bands has local peaks of 19 at 2.8 eV and 10 at 4.5 eV. For light polarised along c, the ε₂ of the transitions between bands is already over 1 at 0.3 eV, the lowest energy that is looked at, so no onset is given. A clear window, in which it stays under 1 just above the plasmon, is looked for only where the plasmon lies under 5 eV.", "At 633 nm, by axis, ε is −1.4 + 13i across c and 0.63 + 16i along c.", "Between 0.5 and 5 eV, a small sphere of it in water absorbs with its most prominent peak at 3.80 eV, where its cross-section for each volume is 48 μm² per μm³ and ε is −1.1 + 7.1i for the polarisation that absorbs most. By 5 eV that cross-section has risen further, to 59. The sphere's plasmon needs ε₁ near −3.5 and a small ε₂.", "From 0.36 eV to 0.73 eV, ε₁ is negative for one polarisation and positive for another, and that is the widest of several such stretches. But to count as hyperbolic it has to be larger in size than ε₂ in both, and no such range is 0.05 eV wide. Within that stretch it comes nearest at 0.55 eV, where ε is 9.0 + 85i across c and −30 + 56i along c."]}, "run_times": {"this_property": ["Our DFT code, r²SCAN single point with independent-particle optics (9 atoms, 396 k-points, 85 empty bands): 28 min on 4 vCPUs (AMD EPYC)."]}}